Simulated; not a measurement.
{"formula": "La3P2Te", "space_group": "P-3m1", "property": "surface energy and work function", "of": {"face": "(1 0 -1 0)", "termination": "La (out of LaP), with P (out of LaP) at 1.25 Å and LaTe at 2.50 Å beneath it as cut"}, "method": {"name": "r²SCAN+rVV10 on a slab", "program": "dft", "known_error": "In our r²SCAN tests, work functions were 0.2 eV too low on average and up to 0.7 (37 faces of 16 crystals), and five elements' mean surface energies within 21% of measurement; compounds' are untested."}, "notes": ["The surface stress is rough: in our test on one face of a metal, it went from 0.8 to 1.9 N/m with the mesh and the thickness.", "The cut isn't flat, but goes round some atoms.", "The cut breaks 8.5 La–P (2.95 to 3.05 Å) and 8.5 La–Te (3.29 Å) bonds per nm², for the two new faces together.", "The slab is bare and stoichiometric. A learned potential (PET-OMat) chose its cut and starting positions, from which r²SCAN+rVV10 relaxed it. A reconstruction may have been missed, and no other thickness was tried.", "The values leave out spin–orbit coupling."], "values": {"surface_energy_J_per_m2": 1.33, "work_function_eV": 2.34, "tensile_surface_stress_averaged_over_directions_N_per_m": 0.4, "outer_atoms_move_out_from_slab_middle_A": {"La": -0.29}}, "structure": {"cell": {"a": 4.333, "c": 10.893}, "sites": [["La", "1a", 0, 0, 0], ["La", "2d", "1/3", "2/3", 0.3038], ["P", "2d", "1/3", "2/3", 0.8395], ["Te", "1b", 0, 0, 0.5]], "relaxed_in": "r²SCAN+rVV10", "starting_structure": "a calculated one from the Open Quantum Materials Database", "slab": {"atoms": 24, "thickness_A": 15.0, "surface_cell": {"a": 4.33, "b": 10.89, "gamma": 90.0}}}, "ground_state": {"method": "r²SCAN+rVV10", "program": "dft", "energy_above_hull_meV_per_atom": 0, "magnetic_order": "none"}, "notes_on_the_results": {"notes": ["Another cut of this face gives 1.34 J/m²."]}, "run_times": {"this_property": ["The learned potential PET-OMat, first guess at the structure, which DFT may not use (6 atoms): 9 s on 4 vCPUs (AMD EPYC).", "The learned potential PET-OMat, screening and relaxations of candidate slabs, 3 runs (at most 112 atoms): from 17 s (1 face) to 97 s (13 faces) on 16 vCPUs, summing to 2.5 min.", "r²SCAN+rVV10 relaxation in a fixed cell, 4 runs (cell with vacuum): from 13 s (12 atoms, 45 k-points, 4 steps) to 87 s (48 atoms, 20 k-points, 5 steps) on 16 vCPUs (AMD EPYC), summing to 3.1 min.", "r²SCAN+rVV10 single point, 8 runs: from 16 s (12 atoms, 104 k-points, cell with vacuum) to 77 s (48 atoms, 35 k-points, cell with vacuum) on 16 vCPUs, summing to 5.7 min.", "Together these used 3.0 vCPU-hours.", "These runs were for 4 cuts of its faces together."]}}